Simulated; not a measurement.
{"formula": "C15H21Br3", "space_group": "R3", "property": "effective masses", "method": {"name": "r²SCAN+rVV10 without spin–orbit coupling or phonons, as the bare bands' conductivity masses, averaged over each edge's carriers at 300 K", "program": "The DFT code and BoltzTraP2 26.3.1"}, "notes": ["A carrier's mass is the harmonic mean over directions.", "The distance to the next band is the least at one k-point, among the states within 0.1 eV of the edge.", "Coordinates of k are in the reciprocal axes of the conventional cell.", "The remaining notes are on the crystal's structure and ground state.", "In a crystal of molecules, the gap in r²SCAN+rVV10 was typically 35 to 45% narrower than by G₀W₀ in our tests."], "structure": {"cell": {"a": 16.324, "c": 5.176}, "sites": [["C", "9b", 0.0174, 0.0931, 0], ["C", "9b", 0.0357, 0.1917, 0.01], ["C", "9b", 0.0937, 0.0761, 0.9968], ["C", "9b", 0.1402, 0.7071, 0.9291], ["C", "9b", 0.1756, 0.7026, 0.658], ["H", "9b", 0.0194, 0.8041, 0.8781], ["H", "9b", 0.024, 0.8113, 0.3721], ["H", "9b", 0.103, 0.2415, 0.0961], ["H", "9b", 0.0783, 0.716, 0.9174], ["H", "9b", 0.1342, 0.4472, 0.7654], ["H", "9b", 0.195, 0.7662, 0.0394], ["H", "9b", 0.1957, 0.7685, 0.5556], ["Br", "9b", 0.0442, 0.2459, 0.6561]], "relaxed_in": "r²SCAN+rVV10", "starting_structure": "a measured one from the Crystallography Open Database"}, "values": {"electron_mass_mₑ": 3.9, "electron_masses_by_direction_mₑ": {"in the ab plane": 7.6, "along c": 2.0}, "electron_density_of_states_mass_mₑ": 6.4, "effective_density_of_conduction_states_at_300_K_per_cm3": 4.1e+20, "conduction_bottom_at": "zone-boundary point k = (0, 1, 0.5)", "distance_to_the_next_conduction_band_eV": 0.0, "hole_mass_mₑ": 10, "hole_masses_by_direction_mₑ": {"in the ab plane": 11, "along c": 9.1}, "hole_density_of_states_mass_mₑ": 10, "effective_density_of_valence_states_at_300_K_per_cm3": 7.9e+20, "valence_top_at": "zone-boundary point k = (0.5, 0, 0.5)", "distance_to_the_next_valence_band_eV": 0.01}, "ground_state": {"method": "r²SCAN+rVV10", "program": "dft", "energy_above_hull_meV_per_atom": 76, "magnetic_order": "none"}, "notes_on_the_results": {"notes": ["Two bands meet at the conduction bottom, to within 5 meV.", "The remaining notes are on the crystal's structure and ground state.", "Its volume ends 6% smaller than in the measured structure from which it began. The calculation leaves out thermal and zero-point expansion."], "on_the_method": {"known_error": "We have no test on crystals of molecules or on bands as narrow as its electrons' and holes', whose masses depend strongly on the functional, and whose real carriers often hop as small polarons."}}, "run_times": {"this_property": ["r²SCAN+rVV10 single point with band energies, 6 runs (39 atoms, 28 k-points): from 6 s (bands at 1 k-point) to 42 s (bands at 320 k-points) on 16 vCPUs (AMD EPYC), summing to 2.4 min.", "BoltzTraP2, band interpolation and Boltzmann transport (39 atoms, 5 bands, 278 irreducible k-points): 3 s on 4 vCPUs (AMD EPYC).", "Together these used 39 vCPU-minutes."]}}